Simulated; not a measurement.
{"formula": "LaPd9Au3", "space_group": "C2/m", "property": "Bader charges", "method": {"name": "r²SCAN, with Bader's analysis of the density", "program": "our DFT code", "known_error": "In our tests on over 100 crystals, our DFT code's and VASP's mean charges of an element differed by 0.01 e in the median, and by about 0.3 e at most, in perchlorates, where our DFT code's match a calculation with all the electrons."}, "notes": ["Sites are numbered by element in the order of the structure's list, and are given only where an element's atoms differ by 0.05 e or more.", "A Bader charge is not an oxidation state: in a salt it's usually smaller, and in an alloy it also counts how the atoms share the space.", "Our own script averages the atoms' charges, and gives any maximum of the density on a bond between two like atoms of a non-metal or metalloid to those atoms.", "Electrons between the atoms, as in an electride, count as an atom's unless the density has a maximum there.", "The values leave out spin–orbit coupling."], "values": {"mean_charges_e": {"La": 1.77, "Pd": -0.11, "Au": -0.27}, "charges_of_unlike_sites_e": {"Pd1": -0.11, "Pd2": -0.15, "Pd3": -0.06, "Au1": -0.3, "Au2": -0.25}, "mean_basin_volumes_Å3": {"La": 20.7, "Pd": 16.9, "Au": 17.6}}, "structure": {"cell": {"a": 5.379, "b": 12.98, "c": 6.972, "beta": 112.22}, "sites": [["La", "2a", 0, 0, 0], ["Pd", "2d", 0, 0.5, 0.5], ["Pd", "8j", 0.1049, 0.3916, 0.2199], ["Pd", "8j", 0.1772, 0.1747, 0.3525], ["Au", "2c", 0, 0, 0.5], ["Au", "4e", 0.25, 0.25, 0]], "relaxed_in": "r²SCAN", "starting_structure": "a calculated one from the Alexandria database"}, "ground_state": {"method": "r²SCAN", "program": "our DFT code", "energy_above_hull_meV_per_atom": 52, "magnetic_order": "none"}, "run_times": {"this_property": ["Our DFT code, r²SCAN single point with Bader charges (13 atoms, 384 k-points): 30 s on 16 vCPUs (Intel Xeon)."]}}